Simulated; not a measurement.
{"formula": "MgGa2S4", "space_group": "R-3m", "property": "phonon spectrum", "method": {"name": "harmonic phonons by finite displacements in r²SCAN+rVV10", "program": "The DFT code for the forces and phonopy 4.13 for the interpolation, with our own scripts for the force constants and sums", "known_error": "In our tests of r²SCAN on insulators without moments, the highest optical frequency at Γ, without any longitudinal shift, was typically 1.3% from the measured one (91 crystals) and the entropy at 298 K 1.2% (62), with nine in ten within about 6 and 4%, but one soft polar mode was 30% too low."}, "notes": ["The force constants are from frozen waves at 4 distinct wavevectors, on a superlattice that is at least 7 Å across.", "The LO–TO splitting is from Born charges and ε∞ found by perturbation theory with r²SCAN.", "The optical frequencies at Γ are without the shift of the longitudinal modes.", "The sums over the modes are given whether or not the crystal survives to each temperature, and leave out anharmonicity and thermal expansion.", "An instability between the calculated wavevectors could be missed, as could a weak one to a uniform strain.", "The Debye temperature is that of a Debye spectrum with the same mean frequency, and can lie far from the usual one, which rests on the sound waves.", "The dispersion's lines are in the reciprocal axes of the conventional cell, and run from Γ up to the wave that doubles the primitive cell. A point with * is interpolated, which is least sure for the lowest branches, and can make a real mode imaginary. At ζ = 0 the longitudinal modes have their shift for that direction. On a superlattice under 10 Å across, a low mode with * can be off by half or more, as one was in our test of HfVGe.", "Wavevectors q are in the reciprocal axes of the conventional cell.", "The remaining notes are on the crystal's structure and ground state.", "The gap in r²SCAN+rVV10 is typically 20 to 30% too narrow, by our tests."], "caution": "Some of these results are doubtful; see the notes after them.", "values": {"has_imaginary_modes": false, "highest_frequency_cm-1": 474, "optical_frequencies_at_gamma_cm-1": [46, 46, 68, 68, 119, 180, 180, 263, 275, 275, 276, 276, 307, 307, 309, 342, 433, 470], "highest_longitudinal_frequency_at_gamma_cm-1": 474, "frequencies_at_zone_boundary_cm-1": {"q = (0, 0, 3/2)": [21, 21, 37, 39, 39, 69, 69, 110, 180, 180, 275, 275, 275, 276, 276, 305, 307, 307, 342, 470, 474], "q = (1/2, 0, 1/2)": [95, 100, 107, 110, 119, 139, 168, 175, 203, 268, 279, 283, 285, 291, 292, 319, 320, 334, 356, 406, 424], "q = (0, 1/2, 1)": [96, 99, 107, 107, 122, 140, 166, 178, 202, 267, 281, 283, 285, 288, 293, 320, 320, 336, 355, 405, 424]}, "dispersion_cm-1": {"(ζ, 0, 0)": {"ζ = 0": [0, 0, 0, 46, 46, 68, 71, 119, 180, 180, 263, 275, 277, 277, 293, 307, 309, 342, 378, 433, 470], "ζ = 3/8*": [85, 96, 96, 103, 105, 144, 164, 185, 200, 245, 278, 280, 282, 283, 295, 318, 326, 332, 361, 407, 429], "ζ = 3/4*": [66, 66, 77, 88, 93, 128, 142, 176, 192, 211, 274, 277, 279, 284, 296, 313, 316, 339, 365, 417, 442], "ζ = 9/8*": [37, 37, 55, 65, 77, 82, 98, 129, 184, 193, 268, 275, 278, 285, 296, 309, 312, 333, 355, 442, 460], "ζ = 3/2": [96, 99, 107, 107, 122, 140, 166, 178, 202, 267, 281, 283, 285, 288, 293, 320, 320, 336, 355, 405, 424]}, "(ζ, ζ, 0)": {"ζ = 0": [0, 0, 0, 46, 46, 68, 71, 119, 180, 180, 263, 275, 277, 277, 293, 307, 309, 342, 378, 433, 470], "ζ = 1/6*": [70, 87, 91, 101, 115, 132, 141, 173, 191, 227, 274, 279, 282, 287, 291, 315, 327, 332, 362, 411, 437], "ζ = 1/4*": [95, 100, 115, 127, 137, 159, 166, 173, 196, 255, 278, 281, 287, 296, 297, 316, 318, 334, 344, 407, 422], "ζ = 1/3*": [104, 105, 105, 129, 151, 169, 171, 201, 202, 245, 277, 280, 294, 306, 306, 307, 311, 334, 334, 413, 413], "ζ = 1/2": [96, 99, 107, 107, 122, 140, 166, 178, 202, 267, 281, 283, 285, 288, 293, 320, 320, 336, 355, 405, 424]}, "(0, 0, ζ)": {"ζ = 0": [0, 0, 0, 46, 46, 68, 68, 119, 180, 180, 270, 275, 275, 277, 277, 307, 307, 309, 342, 470, 474], "ζ = 3/8*": [7, 7, 13, 45, 45, 68, 68, 118, 180, 180, 271, 275, 275, 277, 277, 307, 307, 309, 342, 470, 474], "ζ = 3/4*": [13, 13, 25, 43, 43, 68, 68, 115, 180, 180, 273, 275, 275, 276, 276, 307, 307, 307, 342, 470, 474], "ζ = 9/8*": [18, 18, 34, 41, 41, 69, 69, 112, 180, 180, 274, 275, 275, 276, 276, 306, 307, 307, 342, 470, 474], "ζ = 3/2": [21, 21, 37, 39, 39, 69, 69, 110, 180, 180, 275, 275, 275, 276, 276, 305, 307, 307, 342, 470, 474]}}, "density_of_states": {"bin_width_cm-1": 25, "percent_of_modes": [0, 1, 3, 9, 10, 6, 6, 6, 3, 1, 3, 22, 10, 6, 3, 0, 6, 3, 1]}, "mean_frequency_cm-1": 236, "mean_frequency_by_element_cm-1": {"Mg": 257, "Ga": 181, "S": 258}, "debye_temperature_of_the_mean_frequency_K": 453, "widest_gap_cm-1": 27, "branch_groups": [{"branches": 19, "range_cm-1": [0, 378], "kinetic_energy_percent": {"S": 55, "Ga": 29, "Mg": 16}}, {"branches": 2, "range_cm-1": [405, 474], "kinetic_energy_percent": {"S": 75, "Ga": 23}}], "zero_point_energy_meV_per_atom": 43.9, "vibrational_free_energy_meV_per_atom": {"50 K": 44, "100 K": 41, "200 K": 27, "298 K": 4, "600 K": -107, "1000 K": -313}, "vibrational_entropy_J_per_K_mol_atoms": {"50 K": 2.2, "100 K": 7.6, "200 K": 18.4, "298 K": 26.7, "600 K": 43.0, "1000 K": 55.5}, "isochoric_heat_capacity_J_per_K_mol_atoms": {"50 K": 4.6, "100 K": 11.5, "200 K": 19.3, "298 K": 22.0, "600 K": 24.2, "1000 K": 24.7}, "isochoric_specific_heat_at_298_K_J_per_g_K": 0.528, "mean_on_site_force_constant_N_per_m": {"Mg": 108, "Ga": 182, "S": 146}, "rms_displacement_along_one_axis_at_298_K_Å": {"Mg": 0.117, "Ga": 0.102, "S": 0.105}, "rms_displacement_along_one_axis_at_0_K_Å": {"Mg": 0.059, "Ga": 0.044, "S": 0.052}, "rms_displacement_by_axis_at_298_K_Å": {"Mg": {"c": 0.129, "perpendicular to c": 0.11}, "Ga": {"c": 0.115, "perpendicular to c": 0.095}, "S": {"c": 0.113, "perpendicular to c": 0.1}}}, "structure": {"cell": {"a": 3.695, "c": 36.666}, "sites": [["Mg", "3a", 0, 0, 0], ["Ga", "6c", 0, 0, 0.2369], ["S", "6c", 0, 0, 0.1234], ["S", "6c", 0, 0, 0.2963]], "relaxed_in": "r²SCAN+rVV10", "starting_structure": "a calculated one from the Alexandria database"}, "ground_state": {"method": "r²SCAN+rVV10", "program": "dft", "energy_above_hull_meV_per_atom": 10, "magnetic_order": "none"}, "notes_on_the_results": {"notes": ["The zone's boundary is listed only where a wave doubles the cell. The softest mode there has 45% of its kinetic energy on S and 45% on Ga, and moves the atoms mostly perpendicular to c.", "The displacements are rough, since they rest on long waves that slide layers, chains or molecules past one another.", "The remaining notes are on the crystal's structure and ground state.", "The crystal lies 10 meV per atom above another structure of this formula, one from the Materials Project in space group C2/c."]}, "run_times": {"this_property": ["r²SCAN+rVV10 single point, 9 runs (7 atoms, 200 k-points): 9 to 18 s each on 4 vCPUs (AMD EPYC), summing to 2.5 min.", "r²SCAN+rVV10 single point, 20 runs (14 atoms, 100 k-points): 6 to 16 s each on 16 vCPUs (AMD EPYC), summing to 3.7 min.", "r²SCAN DFPT permittivity and Born charges with their ground state (7 atoms, 121 k-points, further k-points of its own for the field's response): 43 s on 4 vCPUs (AMD EPYC).", "phonopy, phonon spectrum and thermal properties from given force constants (7 atoms): 3 s on 4 vCPUs (AMD EPYC).", "phonopy, phonon density of states from given force constants (7 atoms): 1 s on 4 vCPUs (AMD EPYC).", "phonopy, phonon dispersion from given force constants (7 atoms): 2 s on 4 vCPUs (AMD EPYC).", "Together these used 72 vCPU-minutes."]}}